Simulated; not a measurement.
{"formula": "LaIrSi", "space_group": "P4/nmm", "property": "Mössbauer parameters", "of": {"nucleus": "193Ir"}, "method": {"name": "r²SCAN", "program": "dft", "known_error": "These runs use's own PAW data, which differ from the ground state's."}, "notes": ["Spin–orbit coupling is left out, which can move the gradients at and beside Ir. In our tests it moved some heavy elements' by next to nothing, and Bi's in Bi₂Se₃ by over half.", "The remaining notes are on the crystal's structure and ground state.", "In an intermetallic compound, boride, carbide or silicide of a transition metal, the gap in r²SCAN can be too wide as well as too narrow."], "caution": "The crystal's structure or ground state is in some doubt; see the notes after the results.", "values": {"sites": {"Ir": {"isomer_shift_mm_per_s": 0.02, "quadrupole_splitting_mm_per_s": -2.44, "Vzz_1e21_V_per_m2": -15.8, "asymmetry": 0, "Vzz_axis": "along c"}}}, "structure": {"origin_choice": 2, "cell": {"a": 4.091, "c": 7.919}, "sites": [["La", "2c", 0.25, 0.25, 0.3108], ["Ir", "2a", 0.75, 0.25, 0], ["Si", "2c", 0.25, 0.25, 0.8335]], "relaxed_in": "r²SCAN", "starting_structure": "a calculated one from the Alexandria database"}, "ground_state": {"method": "r²SCAN", "program": "dft", "energy_above_hull_meV_per_atom": 81, "magnetic_order": "none"}, "notes_on_the_results": {"notes": ["The parameters are for atoms at rest. Velocities are for the γ ray of 73 keV. The splitting has the sign of eQVzz, for the ground level's tabulated quadrupole moment Q of +751 mb (Stone, IAEA, INDC(NDS)-0833, 2021).", "By Löwdin's projections in the DFT code, Ir's d orbitals hold 8.00 electrons, and dxy + dx²−y² − (dxz + dyz)/2 − dz² is −0.11, with z along the axis of Vzz. These counts move charge from anions to cations, so they compare only between sites with like neighbours, and to about 0.03 electron. A positive imbalance makes Vzz more positive, but uneven p orbitals, which aren't counted, often outweigh it.", "The isomer shift is against Ir metal, from the density at the nucleus by a straight line that is fitted to the measured shifts of 7 sites. So few sites make the known error itself unsure, and five of them are complex ions, which we calculated in salts of our own choice.", "The remaining notes are on the crystal's structure and ground state.", "The crystal lies 81 meV per atom above another structure of this formula, a measured one (COD 2107015) in space group P2_13."]}, "run_times": {"this_property": ["r²SCAN single point with electric field gradients (6 atoms, 294 k-points): 11 s on 4 vCPUs (Intel Xeon).", "r²SCAN single point (6 atoms, 294 k-points): 21 s on 4 vCPUs (Intel Xeon).", "Together these used 2.1 vCPU-minutes."]}}